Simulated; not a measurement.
{"title": "On bare amorphous Al₂O₃, SiCl₄ converts the oxide: one Al atom leaves with Cl ligands, and the rest of the reagent stays", "sort": "conversion", "process": "A model of a step in thermal atomic layer etching. Materials and reagents are varied systematically, so this pair needn't be a known or workable etch.", "surface": "bare amorphous Al₂O₃. The reacting atom is one of the top Al atoms, chosen for its low coordination. It starts with 3 O as neighbours.", "notation": "Each energy is that of its equation's right side less the left, so it's negative where energy is released. What isn't in square brackets is a gas.", "series": [{"series": "On oxides, SiCl₄ converts the oxide: a metal atom leaves with Cl ligands, and the rest of the reagent stays", "what_changes": "the surface", "here": "bare amorphous Al₂O₃"}, {"series": "On bare amorphous Al₂O₃, a reagent converts the oxide: one Al atom leaves with Cl ligands, and the rest of the reagent stays", "what_changes": "the reagent", "here": "SiCl₄"}, {"series": "On bare amorphous Al₂O₃, MCl₄ converts the oxide: one Al atom leaves with Cl ligands, and the rest of the reagent stays", "what_changes": "the central atom M", "here": "Si"}], "method": {"slab": "The slab was cut from a glass that the learned potential PET-MAD-S 1.6 quenched from the melt, and that r²SCAN+rVV10 relaxed to zero stress. Its lower part is held, and carries three split water molecules. That potential placed the water, and annealed the slab, and r²SCAN+rVV10 then chose among several forms. For this record DFT relaxed all but the 52 held atoms of the slab's 99 (Al₃₆H₆O₅₇), in a periodic cell of 10.36 by 10.70 Å at 90° (1.11 nm²) that is 30 Å high.", "dft": "Plane-wave PAW DFT in our DFT code, with a cutoff of 570 eV (around which the plane waves fade out), the Γ point alone, Gaussian smearing of 0.02 eV and a dipole correction. Each gas is one molecule in a box, at the same cutoff. Structures were converged on r²SCAN+rVV10's own forces, to 0.03 eV/Å unless a doubt says otherwise, by our optimiser, in which a learned potential only chooses the next point. Each energy is then a single point with a search for lower electronic states, magnetic ones included. The values in HSE06-D3(BJ), rev-vdW-DF2, RPBE and ωB97M-V are such single points on r²SCAN+rVV10's structures, and not those methods' own minima or saddles. RPBE has no dispersion term, so can put a state that dispersion binds, as it does a large adsorbed molecule, far too high.", "search": "Each changed surface was searched with the potential PET-MAD-S 1.6, learned from r²SCAN without spin, with D3(BJ) added, in 432 relaxations from random starts, short hot dynamics, ligands placed anew and hops of anions. Only forms in which every ligand is whole and bonded to some metal atom or the new centre, and no other metal atom has moved by over 1.6 Å, were counted. Those counts include a deeper search, from new starts and with more moves of anions, for the surface with 1 Si in place of its Al atom, and 1 Cl adsorbed. Molecules' shapes and spins were searched with the learned potential OrbMol-v2. DFT relaxed the lowest one or few of each, and its own lowest is given. A lower form may exist."}, "known_errors": ["This sort of step hasn't been checked against measurements on surfaces.", "A search with twice the effort and another seed led DFT to a form of one of the changed surfaces over 0.1 eV lower in 11 of 46 repeated cases (by up to 1.33 eV). Those repeats were made without any deeper search. On halides, slabs with 1.5 to 2.1 times the atoms changed 12 cases' energies by 0.076 eV on average (2.1% of their mean size), and by at most 0.22. VASP, on the same structures and where it found the same total moments, changed 26 cases' energies by 0.035 eV on average (1.3% of their mean size), and by at most 0.18. A finer k-mesh changed 24 cases' energies by 0.007 eV on average (0.2% of their mean size), and by at most 0.08.", "With two or more ligands on the atom, one search alone can miss a far lower form. ", "Molecules and crystals passed our check of the changes between like cases, against measured or tabulated enthalpies, which include the vibrations that these energies lack. r²SCAN+rVV10's mean errors, with their shares of the enthalpies' mean size, were 0.17 eV (5%) for 19 sublimations of halides, 0.10 eV (9%) for 13 gaseous dimers and adducts, 0.31 eV (33%) for 9 gas reactions that each exchange two to four F for Cl (half of it from InF₃ alone) and 0.33 eV (35%) for 4 reactions that form gaseous acetylacetonates. In the first two groups its values mostly lie above the enthalpies. On r²SCAN+rVV10's structures the four shares were 4, 8, 50 and 52% in HSE06-D3(BJ); 11, 10, 39 and 46% in rev-vdW-DF2; 43, 42, 41 and 53% in RPBE; 4, 5, 35 and 24% in ωB97M-V.", "Energies are electronic ones, extrapolated to no smearing, with no zero-point, thermal or entropy terms and no spin–orbit coupling. They hold for this slab and coverage, and the slab's size wasn't varied for this case.", "These are differences between minima. No barrier was calculated, nor any decomposition of the ligands, and each gas is the one written molecule, though some would condense or form larger ones.", "A conversion counts from the free reagent and the bare surface, so it includes the binding of all that stays. The merely adsorbed reagent may lie far lower, so a negative value doesn't show that the oxide is etched."], "doubts": ["This is one patch of 1.1 nm² of one glass, whose sites differ from each other and from other patches'."], "values": [{"quantity": "energy of the conversion", "definition": "[the starting surface] + SiCl₄ → [the surface with 1 Si in place of its Al atom, and 1 Cl adsorbed] + AlCl₃", "eV": {"r²SCAN+rVV10": -1.37, "HSE06-D3(BJ)": -1.4, "rev-vdW-DF2": -1.26, "RPBE": -1.22, "ωB97M-V": -1.41}, "agreement": "The 4 methods with dispersion agree on the sign, and span 0.15 eV, or 11% of r²SCAN+rVV10's value. RPBE, without dispersion, has the same sign as r²SCAN+rVV10."}], "states": {"about": "All of these are r²SCAN+rVV10's, unless a key names another method. An atom's number is its place in the cell, and a bonded neighbour is any atom within about 1.3 times the sum of the covalent radii. A slab's gap and edges are those of the whole thin slab at its k-points, surface states and underside included, so they aren't the material's own. Where a molecule has no bound empty level, its LUMO is a state of its box. The dipole is the whole cell's, and is positive where its positive end is on top. Numbers differ from state to state. Positions are those of the reacting atom, its ligands and their bonded neighbours, or of the atoms around a vacancy, with the vacuum along +z.", "each": [{"state": "the starting surface", "formula": "Al₃₆H₆O₅₇", "bonded_neighbours_Å": {"Al88": "O71 1.67, O82 1.67, O61 1.76"}, "bonds_that_tie_it_to_the_surface_Å": {"Al88": [1.67, 1.67, 1.76]}, "bader_charges_e": {"Al88": 2.54}, "gap_eV": {"r²SCAN+rVV10": 4.33, "HSE06-D3(BJ)": 5.39}, "band_edges_from_the_vacuum_eV": {"r²SCAN+rVV10": {"highest_filled": -7.2, "lowest_empty": -2.87}, "HSE06-D3(BJ)": {"highest_filled": -8.03, "lowest_empty": -2.64}}, "dipole_e_Å": -0.65, "positions_Å": "O61 0.70 5.59 14.79; O71 -1.60 6.80 16.09; O82 1.18 8.15 15.52; Al88 -0.02 6.99 15.59"}, {"state": "SiCl₄", "formula": "SiCl₄", "bonded_neighbours_Å": {"Si1": "Cl3 2.02, Cl2 2.02, Cl5 2.02, Cl4 2.02"}, "bader_charges_e": {"Si1": 3.03, "Cl5": -0.76}}, {"state": "the surface with 1 Si in place of its Al atom, and 1 Cl adsorbed", "formula": "Al₃₅SiH₆O₅₇Cl", "other_starts_relaxed_by_dft_lie_higher_by_eV": [0.0, 0.23, 0.27], "bonded_neighbours_Å": {"Si99": "O71 1.58, O82 1.61, O61 1.70, Cl100 2.05"}, "bonds_that_tie_it_to_the_surface_Å": {"Si99": [1.58, 1.61, 1.7]}, "ligands'_bonds_to_metal_atoms_Å": ["Cl: Cl100–Si99 2.05"], "bader_charges_e": {"Si99": 3.27, "Cl100": -0.8}, "gap_eV": {"r²SCAN+rVV10": 4.41, "HSE06-D3(BJ)": 5.48}, "band_edges_from_the_vacuum_eV": {"r²SCAN+rVV10": {"highest_filled": -7.52, "lowest_empty": -3.11}, "HSE06-D3(BJ)": {"highest_filled": -8.36, "lowest_empty": -2.88}}, "dipole_e_Å": -0.8, "positions_Å": "O61 0.72 5.61 14.81; O71 -1.38 6.86 15.90; O82 1.08 8.06 15.39; Si99 0.20 6.81 15.90; Cl100 0.94 6.22 17.72"}, {"state": "AlCl₃", "formula": "AlCl₃", "bonded_neighbours_Å": {"Al1": "Cl3 2.07, Cl2 2.07, Cl4 2.07"}, "bader_charges_e": {"Al1": 2.44, "Cl2": -0.81, "Cl3": -0.81, "Cl4": -0.81}, "homo_lumo_gap_eV": {"r²SCAN+rVV10": 6.52, "HSE06-D3(BJ)": 7.15}, "positions_Å": "Al1 7.82 7.93 7.70; Cl2 9.74 7.46 7.12; Cl3 6.27 7.79 6.35; Cl4 7.44 8.53 9.64"}]}, "run_times": ["r²SCAN+rVV10 relaxation in our DFT code, with the learned potential PET-MAD choosing the steps, 5 runs (99 to 100 atoms): 44 to 92 s each on 16 vCPUs (AMD EPYC, Intel Xeon).", "r²SCAN+rVV10 single point in our DFT code, with a search for lower electronic states, 5 runs (99 to 100 atoms): 52 to 131 s each on 16 vCPUs (AMD EPYC, Intel Xeon).", "search for low forms with the learned potential PET-MAD and D3(BJ), 4 runs (100 to 101 atoms): 1,531 to 3,326 s each on 16 vCPUs (AMD EPYC).", "search for low forms with the learned potential PET-MAD and D3(BJ), 2 runs (99 atoms): 2,168 to 2,262 s each on 32 vCPUs (AMD EPYC).", "rev-vdW-DF2 single point in our DFT code, with a search for lower electronic states, 2 runs (99 to 100 atoms): 32 to 41 s each on 16 vCPUs (AMD EPYC).", "RPBE single point in our DFT code, with a search for lower electronic states, 2 runs (99 to 100 atoms): 25 to 36 s each on 16 vCPUs (AMD EPYC, Intel Xeon).", "HSE06-D3(BJ) single point in our DFT code, with a search for lower electronic states (99 atoms): 18 s on one H200.", "ωB97M-V single point in our DFT code, with a search for lower electronic states (99 atoms): 24 s on one H200.", "search for a molecule's low forms with the learned potential OrbMol-v2, 2 runs (4 to 5 atoms): 10 to 13 s each on 8 vCPUs (AMD EPYC).", "r²SCAN+rVV10 relaxation of a molecule in our DFT code, with the learned potential OrbMol-v2 choosing the steps, 2 runs (4 to 5 atoms): 15 to 17 s each on 16 vCPUs (AMD EPYC).", "r²SCAN+rVV10 single point of a molecule in our DFT code, with a search for lower electronic states, 2 runs (4 to 5 atoms): 30 to 31 s each on 8 vCPUs (AMD EPYC).", "rev-vdW-DF2 single point of a molecule in our DFT code, with a search for lower electronic states, 2 runs (4 to 5 atoms): 20 to 22 s each on 8 vCPUs (AMD EPYC).", "RPBE single point of a molecule in our DFT code, with a search for lower electronic states, 2 runs (4 to 5 atoms): 10 s each on 8 vCPUs (AMD EPYC).", "HSE06-D3(BJ) single point of a molecule in our DFT code, with a search for lower electronic states, 2 runs (4 to 5 atoms): 23 to 25 s each on 8 vCPUs (AMD EPYC).", "ωB97M-V single point of a molecule in our DFT code, with a search for lower electronic states, 2 runs (4 to 5 atoms): 54 to 87 s each on 8 vCPUs (AMD EPYC).", "HSE06-D3(BJ) single point in our DFT code, with a search for lower electronic states (100 atoms): 798 s on 16 vCPUs (Intel Xeon).", "ωB97M-V single point in our DFT code, with a search for lower electronic states (100 atoms): 1,044 s on 16 vCPUs (Intel Xeon)."]}